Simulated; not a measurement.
{"formula": "HgCd2Te2Se", "space_group": "Cmc2_1", "property": "Seebeck coefficient against doping and temperature", "of": {"carriers": "electrons"}, "method": {"name": "Boltzmann equation at a constant relaxation time, on r²SCAN's bands with spin–orbit coupling and without rVV10", "program": "The DFT code and BoltzTraP2 26.3.1", "known_error": "In our tests on 18 doped crystals with gaps under 1 eV in r²SCAN, it missed 76 measured coefficients by 24 μV/K in the median, and nine in ten by under 100."}, "notes": ["BoltzTraP2 interpolated the bands from 110 k-points that symmetry leaves distinct, and misses further points near the edges by about 1 meV.", "The undoped values hang on the gap, and the coefficient above all on the assumption that electrons and holes have the same relaxation time. At 300 K they hold only for a perfect crystal, since a real one's defects can outnumber so few carriers.", "Each mass is that of one parabolic band with as many electrons and the same conductivity or Seebeck coefficient. Those are of the electrons alone, and count the undoped crystal's own among them.", "The values without an axis are for grains of all orientations side by side.", "While one sign of carrier conducts, the coefficient depends on how the relaxation time changes with energy, and not on its length. The second set of values has scattering in proportion to the density of states, which in doped crystals missed measurements by more, nearly always falling short, and sometimes had the wrong sign.", "The highest power factor is sought among the dopings of 10¹⁷ to 10²¹ per cm³ that give the coefficient the carriers' own sign, and leave the Fermi level within 0.5 eV of the gap.", "Doping only moves the Fermi level in the static crystal's bands, which is crude at 10²¹ per cm³. Phonon drag and polarons are left out, and whether the crystal can be so doped or so heated isn't calculated.", "The remaining notes are on the crystal's structure and ground state.", "Without spin–orbit coupling, a narrow gap in r²SCAN+rVV10 of a compound of Sb, Te, Hg or Tl can be too wide as well as too narrow.", "With spin–orbit coupling a gap in r²SCAN+rVV10 is usually too narrow, so it needn't be nearer the real one than the gap without."], "caution": "Some of these results are doubtful; see the notes after them.", "values": {"net_doping_per_cm3": [1e+18, 1e+19, 1e+20, 1e+21], "seebeck_coefficient_microvolt_per_K": {"300 K": [-146, -47, null, null], "600 K": [-232, -94, null, null], "900 K": [-226, -135, null, null]}, "seebeck_coefficient_with_scattering_by_density_of_states_microvolt_per_K": {"300 K": [-94, -12, null, null], "600 K": [-166, -33, null, null], "900 K": [-183, -60, null, null]}, "seebeck_coefficient_by_axis_microvolt_per_K": {"a": {"300 K": [-146, -48, null, null], "600 K": [-233, -94, null, null], "900 K": [-225, -135, null, null]}, "b": {"300 K": [-146, -47, null, null], "600 K": [-232, -93, null, null], "900 K": [-222, -134, null, null]}, "c": {"300 K": [-145, -48, null, null], "600 K": [-233, -94, null, null], "900 K": [-231, -136, null, null]}}, "conductivity_over_relaxation_time_1e18_per_ohm_m_s": {"300 K": [0.41, 2.8, null, null], "600 K": [0.35, 2.7, null, null], "900 K": [0.48, 2.5, null, null]}, "conductivity_over_relaxation_time_by_axis_1e18_per_ohm_m_s": {"a": {"300 K": [0.36, 2.5, null, null], "600 K": [0.32, 2.4, null, null], "900 K": [0.43, 2.2, null, null]}, "b": {"300 K": [0.4, 2.8, null, null], "600 K": [0.35, 2.6, null, null], "900 K": [0.47, 2.4, null, null]}, "c": {"300 K": [0.45, 3.2, null, null], "600 K": [0.39, 3.0, null, null], "900 K": [0.53, 2.8, null, null]}}, "undoped_seebeck_coefficient_microvolt_per_K": {"300 K": -616, "600 K": -309, "900 K": -209}, "undoped_seebeck_coefficient_with_scattering_by_density_of_states_microvolt_per_K": {"300 K": -715, "600 K": -341, "900 K": -221}, "undoped_seebeck_coefficient_by_axis_microvolt_per_K": {"a": {"300 K": -618, "600 K": -306, "900 K": -205}, "b": {"300 K": -568, "600 K": -296, "900 K": -201}, "c": {"300 K": -657, "600 K": -323, "900 K": -220}}, "undoped_conductivity_over_relaxation_time_1e18_per_ohm_m_s": {"300 K": 0.00024, "600 K": 0.046, "900 K": 0.32}, "undoped_conductivity_over_relaxation_time_by_axis_1e18_per_ohm_m_s": {"a": {"300 K": 0.00021, "600 K": 0.042, "900 K": 0.29}, "b": {"300 K": 0.00025, "600 K": 0.046, "900 K": 0.32}, "c": {"300 K": 0.00026, "600 K": 0.051, "900 K": 0.35}}, "undoped_carriers_of_each_sign_per_cm3": {"300 K": 500000000000000.0, "600 K": 1.2e+17, "900 K": 9.6e+17}, "fermi_level_above_the_conduction_band_bottom_eV": {"300 K": [0.05, 0.22, null, null], "600 K": [0.01, 0.21, null, null], "900 K": [-0.02, 0.18, null, null]}, "conductivity_mass_in_electron_masses": {"300 K": [0.069, 0.1, null, null], "600 K": [0.08, 0.11, null, null], "900 K": [0.095, 0.11, null, null]}, "seebeck_mass_in_electron_masses": {"300 K": [0.059, 0.074, null, null], "600 K": [0.064, 0.077, null, null], "900 K": [0.072, 0.082, null, null]}, "highest_power_factor_over_relaxation_time_1e10_W_per_m_K2_s": {"300 K": 0.87, "600 K": 2.4, "900 K": 4.5}, "doping_at_that_power_factor_per_cm3": {"300 K": 1e+18, "600 K": 5e+18, "900 K": 1e+19}, "seebeck_coefficient_at_that_power_factor_microvolt_per_K": {"300 K": -138, "600 K": -127, "900 K": -121}, "gap_of_these_bands_eV": 0.43}, "structure": {"cell": {"a": 13.528, "b": 7.801, "c": 7.404}, "sites": [["Hg", "4a", 0, 0.1631, 0], ["Cd", "8b", 0.158, 0.3232, 0.4751], ["Te", "8b", 0.1656, 0.3336, 0.8561], ["Se", "4a", 0, 0.1575, 0.361]], "relaxed_in": "r²SCAN+rVV10", "starting_structure": "a calculated one from the Alexandria database"}, "ground_state": {"method": "r²SCAN+rVV10", "program": "dft", "energy_above_hull_meV_per_atom": 35, "magnetic_order": "none"}, "notes_on_the_results": {"notes": ["The undoped crystal's own electrons and holes change the coefficient by 10 μV/K or more up to 10¹⁸ per cm³ at 900 K, and the second set's often at heavier doping and lower temperature too. Those values hang on the gap, and on giving electrons and holes the same relaxation time. r²SCAN usually makes a gap too narrow. HSE06 gives these bands a gap of 0.78 eV.", "The bands have a gap of 0.43 eV, against a gap of 0.62 eV without spin–orbit coupling.", "Within 0.3 eV of their bottom, the conduction bands have minima at Γ (one valley).", "A null Seebeck coefficient at one doping is where the Fermi level would lie over 0.5 eV beyond the gap, which wasn't calculated."]}, "run_times": {"this_property": ["r²SCAN single point, 2 runs (12 atoms): 14 s (3×3×3 k-mesh) and 35 s (5×5×5 k-mesh) on 4 vCPUs (AMD EPYC).", "r²SCAN single point with band energies (12 atoms, 72 k-points, bands at 76 k-points): 23 s on 16 vCPUs (AMD EPYC).", "r²SCAN single point with band energies (12 atoms, 72 k-points, bands at 4 k-points): 23 s on 4 vCPUs (AMD EPYC).", "r²SCAN+SOC single point with band energies, 4 runs (12 atoms, 60 k-points): from 46 s (bands at 27 k-points) to 73 s (bands at 51 k-points) on 16 vCPUs (AMD EPYC), summing to 3.8 min.", "BoltzTraP2, band interpolation and Boltzmann transport (12 atoms, 14 bands, 110 irreducible k-points): 8 s on 4 vCPUs (Intel Xeon).", "BoltzTraP2, band interpolation and search for valleys (12 atoms, 14 bands, 110 irreducible k-points): 5 s on 4 vCPUs (Intel Xeon).", "Together these used 72 vCPU-minutes."]}}